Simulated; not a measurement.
{"formula": "Cr3N2", "space_group": "R-3c", "property": "surface energy and work function", "of": {"face": "(0 0 0 1)", "termination": "N, with 3 Cr at 1.09 Å beneath it as cut"}, "method": {"name": "r²SCAN on a slab", "program": "dft", "known_error": "In our r²SCAN tests on four faces of Fe and Ni, work functions were 0.25 to 1.0 eV too low, and Fe's mean surface energy matched measurement; other magnets' are untested."}, "notes": ["The slab was started in the crystal's magnetic order, and no other was tried at the face.", "The surface stress is rough: in our test on one face of a metal, it went from 0.8 to 1.9 N/m with the mesh and the thickness.", "The moments are sizes, for each element's outermost atoms, however deep those lie. Each is within a sphere whose radius is about 0.4 of its atom's shortest bond, so a change in that bond at the face changes the value by that alone.", "The cut breaks 43.9 Cr–Cr (2.83 to 2.93 Å) and 29.3 Cr–N (2.03 to 2.06 Å) bonds per nm², for the two new faces together.", "The slab is bare and stoichiometric. A learned potential (PET-OMat) chose its cut and starting positions, from which r²SCAN relaxed it. A reconstruction may have been missed, and no other thickness was tried.", "The remaining notes are on the crystal's structure and ground state.", "r²SCAN can give a metal moments that are too large, or that the real one lacks, and can choose the wrong order.", "r²SCAN puts the magnetic metals Cr, Fe and Co too low in energy beside many of their compounds, so this crystal's energy above the hull may be too high."], "caution": "The crystal's structure or ground state is in some doubt; see the notes after the results.", "structure": {"cell": {"a": 4.866, "c": 14.393}, "sites": [["Cr", "18e", 0.3239, 0, 0.25], ["N", "12c", 0, 0, 0.1588]], "relaxed_in": "r²SCAN", "starting_structure": "a calculated one from the Alexandria database", "slab": {"atoms": 30, "thickness_A": 14.4, "surface_cell": {"a": 4.78, "b": 4.91, "gamma": 119.2}}}, "values": {"surface_energy_J_per_m2": 1.89, "work_function_eV": 5.04, "tensile_surface_stress_averaged_over_directions_N_per_m": -1.0, "outer_atoms_move_out_from_slab_middle_A": {"N": -0.22}, "moment_within_spheres_of_topmost_atoms_μB": {"Cr": {"least": 1.76, "greatest": 2.36}}, "their_moment_within_spheres_in_the_crystal_μB": {"Cr": 2.03}}, "ground_state": {"method": "r²SCAN", "program": "dft", "energy_above_hull_meV_per_atom": 233, "magnetic_order": "ferrimagnetic", "kind_of_order_is_decided_in_this_method": false}, "notes_on_the_results": {"notes": ["The remaining notes are on the crystal's structure and ground state.", "Another structure of this formula, one from the Materials Project in space group I4/mmm, lies 149 meV per atom below the crystal.", "The magnetic order is undecided, since the lowest states are too close to rank with confidence.", "A non-collinear magnetic order, of which none was calculated, is likely to be lower.", "In its magnetic order, a distortion strains the crystal by up to 1.7% and shifts atoms by up to 0.04 Å, which is averaged out in the structure that is given."]}, "run_times": {"this_property": ["The learned potential PET-OMat, first guess at the structure, which DFT may not use (10 atoms): 9 s on 4 vCPUs (Intel Xeon).", "The learned potential PET-OMat, screening and relaxations of candidate slabs, 4 runs (at most 96 atoms): from 50 s (1 face) to 2.5 min (13 faces) on 16 vCPUs, summing to 5.6 min.", "r²SCAN relaxation in a fixed cell, 5 runs (spin-polarised, cell with vacuum): from 2.0 min (30 atoms, 64 k-points, 7 steps) to 22 min (60 atoms, 32 k-points, 13 steps) on 16 vCPUs (Intel Xeon), summing to 41 min.", "r²SCAN single point, 8 runs (spin-polarised): from 58 s (10 atoms, 2,016 k-points) to 8.2 min (80 atoms, 48 k-points, cell with vacuum) on 16 vCPUs (Intel Xeon), summing to 31 min.", "r²SCAN single point (10 atoms, 2,160 k-points, spin-polarised): 10 min on 4 vCPUs (AMD EPYC 7R43).", "Together these used 21 vCPU-hours.", "These runs were for 5 cuts of its faces together."]}}